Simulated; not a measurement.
{"series": "Ions by the loss of X from Mo(CO)X, in the gas", "what_changes": "the ligand X", "about": "These values are gathered from the members' own records, and the series may have further members that aren't given here. A pair of members is compared in the methods that have both. The methods disagree on it if two put it in opposite orders, each by more than any stated margin, and it's otherwise too close to tell if one is within that margin. Signs are counted likewise. A percentage is null where the mean size is within the margin. Agreement between methods doesn't show that they're right.", "quantities": [{"quantity": "the threshold at 0 K of dissociative attachment, with the electron on what is lost, in eV", "methods_and_checks": ["A threshold is the least energy that an electron has to bring for the parts at rest, with no barrier or resonance calculated, and a negative one means that the step gives out energy. Single points in PySCF, in a triple-zeta basis with diffuse functions (quadruple zeta for CCSD(T)), on ωB97X-D3(BJ) structures, with a shared spin–orbit shift and, unless the value is vertical, zero-point energy. A member may never have been made. Each ion has the lowest form that any start reached. Other isomers weren't searched for, and may lie lower. Thresholds of attachment aren't checked against measurements."], "members": [{"member": "e⁻ + MoCp(CO) → Mo(CO) + Cp⁻ (X = Cp)", "note": "The sextet of MoCp(CO) lies too close to its doublet to be sure of its spin. In the reference determinant of B2GP-PLYP-D3(BJ), MoCp(CO) is a mixture of spins (⟨S²⟩ is 0.91, against 0.75 for a pure doublet), which makes B2GP-PLYP-D3(BJ) less sure.", "ωB97M-V": 2.35, "PBE0-D3(BJ)": 2.25, "r²SCAN-D4": 2.15, "B2GP-PLYP-D3(BJ)": 2.73, "CCSD(T)": 2.52}, {"member": "e⁻ + Mo(MeCp)(CO) → Mo(CO) + MeCp⁻ (X = MeCp, methylcyclopentadienyl)", "note": "The sextet of Mo(MeCp)(CO) lies too close to its doublet to be sure of its spin. In the reference determinant of B2GP-PLYP-D3(BJ), Mo(MeCp)(CO) is a mixture of spins (⟨S²⟩ is 0.92, against 0.75 for a pure doublet), which makes B2GP-PLYP-D3(BJ) less sure.", "ωB97M-V": 2.49, "PBE0-D3(BJ)": 2.39, "r²SCAN-D4": 2.28, "B2GP-PLYP-D3(BJ)": 2.9, "CCSD(T)": 2.67}, {"member": "e⁻ + Mo(EtCp)(CO) → Mo(CO) + EtCp⁻ (X = EtCp, ethylcyclopentadienyl)", "note": "In the reference determinant of B2GP-PLYP-D3(BJ), Mo(EtCp)(CO) is a mixture of spins (⟨S²⟩ is 0.92, against 0.75 for a pure doublet), which makes B2GP-PLYP-D3(BJ) less sure.", "ωB97M-V": 2.47, "PBE0-D3(BJ)": 2.37, "r²SCAN-D4": 2.25, "B2GP-PLYP-D3(BJ)": 2.88}, {"member": "e⁻ + Mo(allyl)(CO) → Mo(CO) + allyl⁻ (X = allyl, allyl)", "note": "The quartet of Mo(allyl)(CO) lies too close to its doublet to be sure of its spin. In the reference determinant of B2GP-PLYP-D3(BJ), Mo(allyl)(CO) is a mixture of spins (⟨S²⟩ is 0.90, against 0.75 for a pure doublet), which makes B2GP-PLYP-D3(BJ) less sure.", "ωB97M-V": 2.45, "PBE0-D3(BJ)": 2.46, "r²SCAN-D4": 2.45, "B2GP-PLYP-D3(BJ)": 2.89, "CCSD(T)": 2.65}, {"member": "e⁻ + MoH(CO) → Mo(CO) + H⁻ (X = H)", "ωB97M-V": 2.17, "PBE0-D3(BJ)": 2.09, "r²SCAN-D4": 2.02, "B2GP-PLYP-D3(BJ)": 2.3, "CCSD(T)": 2.13}, {"member": "e⁻ + MoMe(CO) → Mo(CO) + CH3⁻ (X = Me)", "ωB97M-V": 2.66, "PBE0-D3(BJ)": 2.61, "r²SCAN-D4": 2.54, "B2GP-PLYP-D3(BJ)": 2.7, "CCSD(T)": 2.6}, {"member": "e⁻ + MoCl(CO) → Mo(CO) + Cl⁻ (X = Cl)", "ωB97M-V": 1.32, "PBE0-D3(BJ)": 1.23, "r²SCAN-D4": 1.23, "B2GP-PLYP-D3(BJ)": 1.37, "CCSD(T)": 1.3}, {"member": "e⁻ + MoBr(CO) → Mo(CO) + Br⁻ (X = Br)", "ωB97M-V": 1.0, "PBE0-D3(BJ)": 0.91, "r²SCAN-D4": 0.89, "B2GP-PLYP-D3(BJ)": 1.09, "CCSD(T)": 0.97}], "agreement": {"margin": 0.05, "all methods": {"on_each_member's_sign": {"agree": 8, "disagree": 0}, "on_each_pair's_order": {"agree": 21, "disagree": 3, "too_close_to_tell": 4}}, "PBE0-D3(BJ) against ωB97M-V": {"on_each_member's_sign": {"agree": 8, "disagree": 0}, "on_each_pair's_order": {"agree": 25, "disagree": 0, "too_close_to_tell": 3}, "mean_difference": -0.075, "mean_absolute_difference_as_percent_of_the_mean_size": 3.7, "mean_absolute_difference_in_changes_between_members_as_percent_of_their_mean_size": 5.8}, "r²SCAN-D4 against ωB97M-V": {"on_each_member's_sign": {"agree": 8, "disagree": 0}, "on_each_pair's_order": {"agree": 25, "disagree": 0, "too_close_to_tell": 3}, "mean_difference": -0.138, "mean_absolute_difference_as_percent_of_the_mean_size": 6.5, "mean_absolute_difference_in_changes_between_members_as_percent_of_their_mean_size": 13.2}, "B2GP-PLYP-D3(BJ) against ωB97M-V": {"on_each_member's_sign": {"agree": 8, "disagree": 0}, "on_each_pair's_order": {"agree": 21, "disagree": 3, "too_close_to_tell": 4}, "mean_difference": 0.244, "mean_absolute_difference_as_percent_of_the_mean_size": 11.5, "mean_absolute_difference_in_changes_between_members_as_percent_of_their_mean_size": 31.5}, "CCSD(T) against ωB97M-V": {"on_each_member's_sign": {"agree": 7, "disagree": 0}, "on_each_pair's_order": {"agree": 18, "disagree": 1, "too_close_to_tell": 2}, "mean_difference": 0.0571, "mean_absolute_difference_as_percent_of_the_mean_size": 4.8, "mean_absolute_difference_in_changes_between_members_as_percent_of_their_mean_size": 18.7}}}, {"quantity": "the threshold at 0 K of dissociative ionisation, in eV", "methods_and_checks": ["A threshold is the least energy that an electron has to bring for the parts at rest, with no barrier or resonance calculated, and a negative one means that the step gives out energy. Single points in PySCF, in a triple-zeta basis with diffuse functions (quadruple zeta for CCSD(T)), on ωB97X-D3(BJ) structures, with a shared spin–orbit shift and, unless the value is vertical, zero-point energy. A member may never have been made. Each ion has the lowest form that any start reached. Other isomers weren't searched for, and may lie lower. The check that follows covers only the members that are marked as within it. On 16 measured thresholds of dissociative ionisation (of halomethanes, three hydrides and three carbonyls), ωB97M-V is off by a mean of 0.25 eV (2.1%), which passes the limit of 3% that was set beforehand, as do its trends."], "members": [{"member": "e⁻ + MoCp(CO) → Mo(CO)⁺ + Cp + 2 e⁻ (X = Cp)", "note": "CCSD(T) is unsure, since its triples move it by 0.97 eV for this value. The sextet of MoCp(CO) lies too close to its doublet to be sure of its spin. Its own record has more doubts.", "ωB97M-V": 10.26, "PBE0-D3(BJ)": 10.44, "r²SCAN-D4": 10.48, "B2GP-PLYP-D3(BJ)": 10.78, "CCSD(T)": 10.61}, {"member": "e⁻ + Mo(MeCp)(CO) → Mo(CO)⁺ + MeCp + 2 e⁻ (X = MeCp, methylcyclopentadienyl)", "note": "ωB97M-V is 0.39 eV from CCSD(T) for this value, so the main value is unsure. CCSD(T) is unsure, since its triples move it by 0.98 eV for this value. Its own record has more doubts.", "ωB97M-V": 10.22, "PBE0-D3(BJ)": 10.4, "r²SCAN-D4": 10.42, "B2GP-PLYP-D3(BJ)": 10.77, "CCSD(T)": 10.61}, {"member": "e⁻ + Mo(EtCp)(CO) → Mo(CO)⁺ + EtCp + 2 e⁻ (X = EtCp, ethylcyclopentadienyl)", "note": "In the reference determinant of B2GP-PLYP-D3(BJ), Mo(EtCp)(CO) is a mixture of spins (⟨S²⟩ is 0.92, against 0.75 for a pure doublet), which makes B2GP-PLYP-D3(BJ) less sure.", "ωB97M-V": 10.27, "PBE0-D3(BJ)": 10.45, "r²SCAN-D4": 10.46, "B2GP-PLYP-D3(BJ)": 10.83}, {"member": "e⁻ + Mo(allyl)(CO) → Mo(CO)⁺ + allyl + 2 e⁻ (X = allyl, allyl)", "note": "CCSD(T) is unsure, since its triples move it by 0.97 eV for this value. The quartet of Mo(allyl)(CO) lies too close to its doublet to be sure of its spin. Its own record has more doubts.", "ωB97M-V": 9.06, "PBE0-D3(BJ)": 9.33, "r²SCAN-D4": 9.42, "B2GP-PLYP-D3(BJ)": 9.58, "CCSD(T)": 9.41}, {"member": "e⁻ + MoH(CO) → Mo(CO)⁺ + H + 2 e⁻ (X = H)", "ωB97M-V": 9.06, "PBE0-D3(BJ)": 9.14, "r²SCAN-D4": 9.34, "B2GP-PLYP-D3(BJ)": 9.03, "CCSD(T)": 9.14}, {"member": "e⁻ + MoMe(CO) → Mo(CO)⁺ + CH3 + 2 e⁻ (X = Me)", "ωB97M-V": 8.84, "PBE0-D3(BJ)": 9.0, "r²SCAN-D4": 9.05, "B2GP-PLYP-D3(BJ)": 8.87, "CCSD(T)": 8.93}, {"member": "e⁻ + MoCl(CO) → Mo(CO)⁺ + Cl + 2 e⁻ (X = Cl)", "ωB97M-V": 11.03, "PBE0-D3(BJ)": 11.22, "r²SCAN-D4": 11.44, "B2GP-PLYP-D3(BJ)": 11.1, "CCSD(T)": 11.1}, {"member": "e⁻ + MoBr(CO) → Mo(CO)⁺ + Br + 2 e⁻ (X = Br)", "ωB97M-V": 10.36, "PBE0-D3(BJ)": 10.64, "r²SCAN-D4": 10.86, "B2GP-PLYP-D3(BJ)": 10.54, "CCSD(T)": 10.52}], "agreement": {"margin": 0.05, "all methods": {"on_each_member's_sign": {"agree": 8, "disagree": 0}, "on_each_pair's_order": {"agree": 21, "disagree": 3, "too_close_to_tell": 4}}, "PBE0-D3(BJ) against ωB97M-V": {"on_each_member's_sign": {"agree": 8, "disagree": 0}, "on_each_pair's_order": {"agree": 24, "disagree": 0, "too_close_to_tell": 4}, "mean_difference": 0.19, "mean_absolute_difference_as_percent_of_the_mean_size": 1.9, "mean_absolute_difference_in_changes_between_members_as_percent_of_their_mean_size": 7.8}, "r²SCAN-D4 against ωB97M-V": {"on_each_member's_sign": {"agree": 8, "disagree": 0}, "on_each_pair's_order": {"agree": 24, "disagree": 0, "too_close_to_tell": 4}, "mean_difference": 0.296, "mean_absolute_difference_as_percent_of_the_mean_size": 3.0, "mean_absolute_difference_in_changes_between_members_as_percent_of_their_mean_size": 14.6}, "B2GP-PLYP-D3(BJ) against ωB97M-V": {"on_each_member's_sign": {"agree": 8, "disagree": 0}, "on_each_pair's_order": {"agree": 21, "disagree": 3, "too_close_to_tell": 4}, "mean_difference": 0.3, "mean_absolute_difference_as_percent_of_the_mean_size": 3.1, "mean_absolute_difference_in_changes_between_members_as_percent_of_their_mean_size": 33.0}, "CCSD(T) against ωB97M-V": {"on_each_member's_sign": {"agree": 7, "disagree": 0}, "on_each_pair's_order": {"agree": 17, "disagree": 2, "too_close_to_tell": 2}, "mean_difference": 0.213, "mean_absolute_difference_as_percent_of_the_mean_size": 2.2, "mean_absolute_difference_in_changes_between_members_as_percent_of_their_mean_size": 17.0}}}, {"quantity": "the threshold at 0 K of dissociative attachment, with the electron on what remains, in eV", "methods_and_checks": ["A threshold is the least energy that an electron has to bring for the parts at rest, with no barrier or resonance calculated, and a negative one means that the step gives out energy. Single points in PySCF, in a triple-zeta basis with diffuse functions (quadruple zeta for CCSD(T)), on ωB97X-D3(BJ) structures, with a shared spin–orbit shift and, unless the value is vertical, zero-point energy. A member may never have been made. Each ion has the lowest form that any start reached. Other isomers weren't searched for, and may lie lower. Thresholds of attachment aren't checked against measurements."], "members": [{"member": "e⁻ + MoCp(CO) → Mo(CO)⁻ + Cp (X = Cp)", "note": "The methods disagree on the spin of Mo(CO)⁻: the doublet is lower in B2GP-PLYP-D3(BJ), by up to 0.11 eV. The relaxed Mo(CO)⁻ is taken as the quartet in every method. The sextet of MoCp(CO) lies too close to its doublet to be sure of its spin. Its own record has more doubts.", "ωB97M-V": 3.26, "PBE0-D3(BJ)": 3.24, "r²SCAN-D4": 3.08, "B2GP-PLYP-D3(BJ)": 3.79, "CCSD(T)": 3.3}, {"member": "e⁻ + Mo(MeCp)(CO) → Mo(CO)⁻ + MeCp (X = MeCp, methylcyclopentadienyl)", "note": "The methods disagree on the spin of Mo(CO)⁻: the doublet is lower in B2GP-PLYP-D3(BJ), by up to 0.11 eV. The relaxed Mo(CO)⁻ is taken as the quartet in every method. The sextet of Mo(MeCp)(CO) lies too close to its doublet to be sure of its spin. Its own record has more doubts.", "ωB97M-V": 3.22, "PBE0-D3(BJ)": 3.19, "r²SCAN-D4": 3.03, "B2GP-PLYP-D3(BJ)": 3.78, "CCSD(T)": 3.3}, {"member": "e⁻ + Mo(EtCp)(CO) → Mo(CO)⁻ + EtCp (X = EtCp, ethylcyclopentadienyl)", "note": "The methods disagree on the spin of Mo(CO)⁻: the doublet is lower in B2GP-PLYP-D3(BJ), by up to 0.11 eV. The relaxed Mo(CO)⁻ is taken as the quartet in every method. In the reference determinant of B2GP-PLYP-D3(BJ), Mo(EtCp)(CO) is a mixture of spins (⟨S²⟩ is 0.92, against 0.75 for a pure doublet), which makes B2GP-PLYP-D3(BJ) less sure. Its own record has more doubts.", "ωB97M-V": 3.27, "PBE0-D3(BJ)": 3.24, "r²SCAN-D4": 3.07, "B2GP-PLYP-D3(BJ)": 3.83}, {"member": "e⁻ + Mo(allyl)(CO) → Mo(CO)⁻ + allyl (X = allyl, allyl)", "note": "The methods disagree on the spin of Mo(CO)⁻: the doublet is lower in B2GP-PLYP-D3(BJ), by up to 0.11 eV. The relaxed Mo(CO)⁻ is taken as the quartet in every method. The quartet of Mo(allyl)(CO) lies too close to its doublet to be sure of its spin. Its own record has more doubts.", "ωB97M-V": 2.06, "PBE0-D3(BJ)": 2.12, "r²SCAN-D4": 2.03, "B2GP-PLYP-D3(BJ)": 2.58, "CCSD(T)": 2.1}, {"member": "e⁻ + MoH(CO) → Mo(CO)⁻ + H (X = H)", "note": "The methods disagree on the spin of Mo(CO)⁻: the doublet is lower in B2GP-PLYP-D3(BJ), by up to 0.11 eV. The relaxed Mo(CO)⁻ is taken as the quartet in every method. In ωB97M-V, Mo(CO)⁻ is a mixture of spins (⟨S²⟩ is 4.20, against 3.75 for a pure quartet), and no energy is corrected for that.", "ωB97M-V": 2.06, "PBE0-D3(BJ)": 1.93, "r²SCAN-D4": 1.94, "B2GP-PLYP-D3(BJ)": 2.03, "CCSD(T)": 1.83}, {"member": "e⁻ + MoMe(CO) → Mo(CO)⁻ + CH3 (X = Me)", "note": "The methods disagree on the spin of Mo(CO)⁻: the doublet is lower in B2GP-PLYP-D3(BJ), by up to 0.11 eV. The relaxed Mo(CO)⁻ is taken as the quartet in every method. In ωB97M-V, Mo(CO)⁻ is a mixture of spins (⟨S²⟩ is 4.20, against 3.75 for a pure quartet), and no energy is corrected for that.", "ωB97M-V": 1.84, "PBE0-D3(BJ)": 1.8, "r²SCAN-D4": 1.65, "B2GP-PLYP-D3(BJ)": 1.88, "CCSD(T)": 1.62}, {"member": "e⁻ + MoCl(CO) → Mo(CO)⁻ + Cl (X = Cl)", "note": "The methods disagree on the spin of Mo(CO)⁻: the doublet is lower in B2GP-PLYP-D3(BJ), by up to 0.11 eV. The relaxed Mo(CO)⁻ is taken as the quartet in every method. In ωB97M-V, Mo(CO)⁻ is a mixture of spins (⟨S²⟩ is 4.20, against 3.75 for a pure quartet), and no energy is corrected for that.", "ωB97M-V": 4.03, "PBE0-D3(BJ)": 4.01, "r²SCAN-D4": 4.04, "B2GP-PLYP-D3(BJ)": 4.11, "CCSD(T)": 3.79}, {"member": "e⁻ + MoBr(CO) → Mo(CO)⁻ + Br (X = Br)", "note": "The methods disagree on the spin of Mo(CO)⁻: the doublet is lower in B2GP-PLYP-D3(BJ), by up to 0.11 eV. The relaxed Mo(CO)⁻ is taken as the quartet in every method. In ωB97M-V, Mo(CO)⁻ is a mixture of spins (⟨S²⟩ is 4.20, against 3.75 for a pure quartet), and no energy is corrected for that.", "ωB97M-V": 3.36, "PBE0-D3(BJ)": 3.43, "r²SCAN-D4": 3.46, "B2GP-PLYP-D3(BJ)": 3.55, "CCSD(T)": 3.2}], "agreement": {"margin": 0.05, "all methods": {"on_each_member's_sign": {"agree": 8, "disagree": 0}, "on_each_pair's_order": {"agree": 21, "disagree": 3, "too_close_to_tell": 4}}, "PBE0-D3(BJ) against ωB97M-V": {"on_each_member's_sign": {"agree": 8, "disagree": 0}, "on_each_pair's_order": {"agree": 24, "disagree": 0, "too_close_to_tell": 4}, "mean_difference": -0.0175, "mean_absolute_difference_as_percent_of_the_mean_size": 1.7, "mean_absolute_difference_in_changes_between_members_as_percent_of_their_mean_size": 7.6}, "r²SCAN-D4 against ωB97M-V": {"on_each_member's_sign": {"agree": 8, "disagree": 0}, "on_each_pair's_order": {"agree": 24, "disagree": 0, "too_close_to_tell": 4}, "mean_difference": -0.1, "mean_absolute_difference_as_percent_of_the_mean_size": 4.4, "mean_absolute_difference_in_changes_between_members_as_percent_of_their_mean_size": 14.3}, "B2GP-PLYP-D3(BJ) against ωB97M-V": {"on_each_member's_sign": {"agree": 8, "disagree": 0}, "on_each_pair's_order": {"agree": 21, "disagree": 3, "too_close_to_tell": 4}, "mean_difference": 0.306, "mean_absolute_difference_as_percent_of_the_mean_size": 10.9, "mean_absolute_difference_in_changes_between_members_as_percent_of_their_mean_size": 33.0}, "CCSD(T) against ωB97M-V": {"on_each_member's_sign": {"agree": 7, "disagree": 0}, "on_each_pair's_order": {"agree": 17, "disagree": 2, "too_close_to_tell": 2}, "mean_difference": -0.0986, "mean_absolute_difference_as_percent_of_the_mean_size": 5.1, "mean_absolute_difference_in_changes_between_members_as_percent_of_their_mean_size": 17.0}}}]}